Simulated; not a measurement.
{"formula": "MgHgZn2Se4", "space_group": "I-42m", "property": "relaxed structure and formation energy", "method": {"name": "r²SCAN+rVV10", "program": "dft", "known_error": "On compounds with a large volume per atom in our tests, it missed measured formation enthalpies by 0.06 eV per atom and volumes by 1.7% on average. Its competing phases and elements may have used any of our builds. Put on one zero, their energies agreed within 0.13 meV per atom in nine of ten, but about one magnetic run in fifty ended in another state."}, "notes": ["A learned potential took the relaxation's first steps, and DFT finished it. No distortion of lower symmetry was looked for, except any that an order of spins or orbitals brings, so the crystal may be unstable against one.", "The values with spin–orbit coupling rest on a further run, with no atom moved. All the others leave it out.", "The hull is built from a list of measured and predicted phases of these elements, in the same method. Most of those were relaxed by a learned potential and then loosely by DFT, which in a few left the potential's cell as it was.", "Our list of phases has no other structure of this formula, so none was compared.", "The gap in r²SCAN+rVV10 is typically 20 to 30% too narrow, by our tests.", "With spin–orbit coupling a gap in r²SCAN+rVV10 is usually too narrow, so it needn't be nearer the real one than the gap without."], "values": {"formation_energy_eV_per_atom": -0.817, "energy_above_hull_meV_per_atom": 29, "cohesive_energy_eV_per_atom": 2.91, "band_gap_eV": 1.45, "gap_is_direct": true, "least_direct_gap_eV": 1.45, "density_g_per_cm3": 5.62, "volume_Å3_per_atom": 24.81, "magnetic_order": "none", "formation_energy_with_spin_orbit_eV_per_atom": -0.819, "band_gap_with_spin_orbit_eV": 1.34, "least_direct_gap_with_spin_orbit_eV": 1.34, "dimensions_of_bonding": 3, "is_polar": false, "nearest_neighbours_Å": {"Zn–Se": 2.46, "Mg–Se": 2.55, "Hg–Se": 2.65}, "neighbours": {"Mg": "4 Se at 2.55 Å [MgSe₄ tetrahedron, angles 102 to 113°]", "Hg": "4 Se at 2.65 Å [HgSe₄ tetrahedron]", "Zn": "4 Se at 2.46 Å [ZnSe₄ tetrahedron]", "Se": "2 Zn at 2.46 Å, 1 Mg at 2.55 Å and 1 Hg at 2.65 Å"}, "lowest_mixture_of_other_formulas": [{"formula": "ZnSe", "space_group": "F-43m", "share_of_atoms": 0.5, "formation_energy_eV_per_atom": -0.828, "structure_is_from": "the Materials Project"}, {"formula": "HgSe", "space_group": "P3_221", "share_of_atoms": 0.25, "formation_energy_eV_per_atom": -0.254, "structure_is_from": "the Materials Project"}, {"formula": "MgSe", "space_group": "Fm-3m", "share_of_atoms": 0.25, "formation_energy_eV_per_atom": -1.473, "structure_is_from": "the Materials Project"}], "energy_above_that_mixture_meV_per_atom": 29}, "structure": {"cell": {"a": 5.789, "c": 11.845}, "sites": [["Mg", "2a", 0, 0, 0], ["Hg", "2b", 0, 0, 0.5], ["Zn", "4d", 0, 0.5, 0.25], ["Se", "8i", 0.2421, 0.2421, 0.1352]], "relaxed_in": "r²SCAN+rVV10", "before_relaxation": {"source": "a calculated one from the Alexandria database", "space_group": "I-42m", "cell": {"a": 5.888, "c": 12.019}, "sites": [["Mg", "2a", 0, 0, 0], ["Hg", "2b", 0, 0, 0.5], ["Zn", "4d", 0, 0.5, 0.25], ["Se", "8i", 0.2416, 0.2416, 0.135]]}}, "notes_on_the_results": {"notes": ["Through its 4 Se, Mg shares corners with 4 Hg and 8 Zn. Through its 4 Se, Hg shares corners with 4 Mg and 8 Zn. Through its 4 Se, Zn shares corners with 4 Mg, 4 Hg and 4 Zn (Zn–Se–Zn 113°).", "The formation energy is relative to hcp Mg, solid Hg, hcp Zn and trigonal Se.", "The HgSe in the mixture lies 24 meV per atom below its usual form, which is in space group F-43m (COD 9000047).", "No moments survive from a start with parallel spins.", "The band gap is direct, at Γ."]}, "run_times": {"relaxation_and_ground_state": ["The learned potential PET-MAD, first guess at the structure, which DFT may not use (8 atoms): 14 s on 4 vCPUs (Intel Xeon).", "r²SCAN+rVV10 single point, 3 runs (8 atoms): from 8 s (32 k-points) to 15 s (200 k-points) on 4 vCPUs (AMD EPYC), summing to 38 s.", "r²SCAN+rVV10 relaxation (8 atoms, 75 k-points, 5 steps): 14 s on 4 vCPUs (AMD EPYC).", "r²SCAN+rVV10 single point with band energies, 2 runs (8 atoms, 75 k-points): 8 s (bands at 3 k-points) and 15 s (bands at 49 k-points) on 4 vCPUs (AMD EPYC).", "r²SCAN+rVV10+SOC single point with band energies (8 atoms, 32 k-points, bands at 7 k-points): 21 s on 4 vCPUs (AMD EPYC).", "r²SCAN+rVV10+SOC single point with band energies (8 atoms, 32 k-points, with a search for the band edges over many further k-points): 12 s on 16 vCPUs (AMD EPYC).", "Together these used 11 vCPU-minutes."]}}